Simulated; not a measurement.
{"formula": "Sm2Mn3Sb4S12", "space_group": "P-1", "property": "the gap in a hybrid made for molecules, with unscreened exchange at long range", "method": {"name": "a long-range corrected hybrid, starting from the crystal as relaxed in r²SCAN", "program": "dft", "settings": {"hybrid": "LC-wPBE"}, "run_in": "LC-ωPBE", "as_run": ["The DFT code calculated the crystal as relaxed in r²SCAN, with no atom moved and in its magnetic order, in LC-ωPBE, which has no exact exchange at short range and 100% at long range, on PBE."], "in_general": "CAM-B3LYP (Yanai et al., 2004) and LC-ωPBE (Vydrov and Scuseria, 2006) lack a crystal's screening. Spin–orbit coupling and zero-point motion are left out. Allowing for those, in our tests CAM-B3LYP's gaps were 1 to 3 eV too wide in semiconductors and main-group oxides, and LC-ωPBE's 4 to 5, reaching 5 and 7 with partly filled d shells. CAM-B3LYP was within about 1 eV in alkali halides and alkaline-earth fluorides. The DFT code gives the levels and the moments. Our own scripts find the band edges, taking levels between the k-mesh's points from a like hybrid of shorter range.", "caveats": ["The 4f electrons of Sm are held in the core, so these bands lack their levels, some of which may really lie inside a gap.", "Our PAW files hold the 4f electrons of Sm in the core, as those of a trivalent ion, so its 4f moments and levels are left out unless a method treats that shell by name."]}, "notes": ["The DFT code calculated the crystal as relaxed in r²SCAN, with no atom moved and in its magnetic order, in LC-ωPBE, which has no exact exchange at short range and 100% at long range, on PBE.", "The 4f electrons of Sm are held in the core, so these bands lack their levels, some of which may really lie inside a gap."], "structure": {"cell": {"a": 3.877, "b": 10.202, "c": 12.133, "alpha": 93.6, "beta": 98.51, "gamma": 100.7}, "sites": [["Sm", "2i", 0.1135, 0.3455, 0.8622], ["Mn", "1a", 0, 0, 0], ["Mn", "2i", 0.2229, 0.9937, 0.3822], ["Sb", "2i", 0.2829, 0.7349, 0.8201], ["Sb", "2i", 0.493, 0.3351, 0.5523], ["S", "2i", 0.0832, 0.4712, 0.6526], ["S", "2i", 0.1373, 0.0857, 0.1964], ["S", "2i", 0.187, 0.862, 0.544], ["S", "2i", 0.2677, 0.443, 0.1018], ["S", "2i", 0.4174, 0.8187, 0.024], ["S", "2i", 0.478, 0.1967, 0.7123]], "relaxed_in": "r²SCAN", "starting_structure": "a measured one from the Crystallography Open Database"}, "values": {"band_gap_by_LC-ωPBE_in_eV": 5.95}, "notes_on_the_results": {"notes": ["Band gap (LC-ωPBE): 5.95 eV, indirect. The least direct gap is 6.29 eV. That is in the zone of the magnetic cell, which is twice as large as the crystal's primitive cell and folds its bands. r²SCAN's own gap is 1.19 eV, and its least direct gap is 1.43 eV.", "Moments in LC-ωPBE: Mn1 4.36 (4.24 before), Mn2 4.36 (4.23 before) μB, with a net moment of 0.00 μB per formula unit."]}, "run_times": {"this_calculation": ["LC-ωPBE single point (42 atoms, 6 k-points, spin-polarised): 6.2 min on 32 vCPUs (AMD EPYC).", "The DFT code, double-range-separated hybrid single point with band energies (42 atoms, 6 k-points, bands at 8 k-points, spin-polarised): 23 min on 32 vCPUs (Intel Xeon).", "Together these used 16 vCPU-hours."]}}